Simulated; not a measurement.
{"formula": "KNbF6", "space_group": "P4_2/mcm", "property": "orbital make-up of the electronic states", "method": {"name": "r²SCAN, with Löwdin's projections of the states", "program": "our DFT code", "known_error": "In our tests on 61 crystals, our DFT code and VASP agreed within 0.05 eV on a centre and 1 point on a share nine times in ten, but another choice of orbitals often changes a share by 10 to 60% of itself, and typically moves a centre by 0.1 eV, or by 0.3 for an early metal's d and 0.7 for a metal's p."}, "notes": ["Our DFT code projects the states on free atoms' orbitals, made orthogonal by Löwdin's method, and our own script averages over energy, so counts and shares are approximate.", "A shell's centre is the mean energy of the middle 80% of its filled states, over all its element's atoms, and its marks are the means around their 10% and 90% points. Its count includes its share of the bonds, so a formally empty shell has one too.", "What a shell has below the lowest energy that is counted, as in the 2s bands of N, O and F, is left out, so its count can be short.", "Energies are from the valence-band top, and states are counted down to −12 eV, or −17 for K 3p. A shell may have gaps between its marks, so its centre is a mean and needn't be a level. Weight in a distant band can pull a mark far out, and the centre too.", "The shares of the highest filled and the lowest empty state are means over any states that are degenerate with them. Those within 0.3 eV can differ, since a flatter band nearby can outweigh that state.", "The rest of the states lies in shells that aren't named, such as most elements' outer s, or in no orbital, as between the atoms. Most metals' empty p shells aren't projected on, so their neighbours' counts and shares take in part of that weight.", "The remaining notes are on the crystal's structure and ground state.", "The gap of a halide in r²SCAN is typically 25 to 35% too narrow, by our tests."], "values": {"filled_shells": {"K 3p": {"electrons_per_atom": 6.0, "centre_eV": -8.4, "lower_mark_eV": -8.4, "upper_mark_eV": -8.4}, "Nb 4d": {"electrons_per_atom": 2.2, "centre_eV": -2.72, "lower_mark_eV": -3.3, "upper_mark_eV": -2.2}, "F 2p": {"electrons_per_atom": 5.5, "centre_eV": -1.17, "lower_mark_eV": -2.9, "upper_mark_eV": -0.2}}, "shares_within_0.3_eV_of_the_valence_band_top_percent": {"F 2p": 100}, "shares_within_0.3_eV_of_the_conduction_band_bottom_percent": {"Nb 4d": 70, "F 2p": 24, "the rest": 6}, "shares_of_the_highest_filled_state_percent": {"F 2p": 100}, "shares_of_the_lowest_empty_state_percent": {"Nb 4d": 68, "F 2p": 23, "the rest": 8}}, "structure": {"cell": {"a": 5.262, "c": 9.673}, "sites": [["K", "2b", 0, 0, 0.25], ["Nb", "2c", 0.5, 0.5, 0], ["F", "4i", 0.2429, 0.2429, 0], ["F", "8o", 0.3181, 0.3181, 0.362]], "relaxed_in": "r²SCAN", "starting_structure": "a calculated one from the Materials Project"}, "ground_state": {"method": "r²SCAN", "program": "our DFT code", "energy_above_hull_meV_per_atom": 0, "magnetic_order": "none"}, "notes_on_the_results": {"notes": ["The highest energy at which K 3p holds most of the states is −8.37 eV, and the next band begins 4.90 eV above that.", "The remaining notes are on the crystal's structure and ground state.", "The crystal's relaxation began in space group P-4c2 with 16 atoms in the primitive cell, and ended within 0.03 Å of the higher symmetry of space group P4_2/mcm."]}, "run_times": {"this_property": ["Our DFT code, r²SCAN single point with density of states (16 atoms, 75 k-points, 726-point k-mesh for the density of states): 14 s on 16 vCPUs (AMD EPYC)."]}}